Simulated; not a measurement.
{"formula": "AgTeO3", "space_group": "P2_1/c", "property": "Bader charges", "method": {"name": "r²SCAN, with Bader's analysis of the density", "program": "our DFT code", "known_error": "In our tests on over 100 crystals, our DFT code's and VASP's mean charges of an element differed by 0.01 e in the median, and by about 0.3 e at most, in perchlorates, where our DFT code's match a calculation with all the electrons."}, "notes": ["Sites are numbered by element in the order of the structure's list, and are given only where an element's atoms differ by 0.05 e or more.", "A Bader charge is not an oxidation state: in a salt it's usually smaller, and in an alloy it also counts how the atoms share the space.", "Our own script averages the atoms' charges, and gives any maximum of the density on a bond between two like atoms of a non-metal or metalloid to those atoms.", "The values leave out spin–orbit coupling.", "The remaining notes are on the crystal's structure and ground state.", "r²SCAN puts Cu's and Ag's filled d levels too high, so such a compound's gap is typically 0.8 to 1.5 eV too narrow, and can close."], "values": {"mean_charges_e": {"Ag": 0.71, "Te": 2.88, "O": -1.2}, "charges_of_unlike_sites_e": {"Te1": 3.35, "Te2": 2.42}, "mean_basin_volumes_Å3": {"Ag": 17.6, "Te": 12.4, "O": 12.9}}, "structure": {"cell": {"a": 5.963, "b": 11.628, "c": 9.058, "beta": 118.91}, "sites": [["Ag", "4e", 0.0689, 0.1749, 0.2188], ["Ag", "4e", 0.1051, 0.6427, 0.0351], ["Te", "4e", 0.4092, 0.1242, 0.0071], ["Te", "4e", 0.4282, 0.5747, 0.8128], ["O", "4e", 0.0894, 0.1871, 0.9395], ["O", "4e", 0.2743, 0.042, 0.4841], ["O", "4e", 0.2745, 0.5367, 0.445], ["O", "4e", 0.3597, 0.1459, 0.7751], ["O", "4e", 0.3884, 0.7399, 0.915], ["O", "4e", 0.4785, 0.0891, 0.2362]], "relaxed_in": "r²SCAN", "starting_structure": "a calculated one from the Materials Project"}, "ground_state": {"method": "r²SCAN", "program": "our DFT code", "energy_above_hull_meV_per_atom": 0, "magnetic_order": "none"}, "run_times": {"this_property": ["Our DFT code, r²SCAN single point with Bader charges (40 atoms, 84 k-points): 25 s on 16 vCPUs (AMD EPYC)."]}}